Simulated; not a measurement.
{"formula": "C16H15BrN2O", "space_group": "P-1", "property": "band gap", "method": {"name": "HSE06, without phonons or spin–orbit coupling, but for the values that name the coupling", "program": "dft", "known_error": ""}, "notes": ["HSE06's band edges were sought on its k-mesh, at points where the ground state's bands lie at or near their edges, and where its own levels pointed to a narrower gap. So a place that symmetry doesn't fix is usually taken from those bands, and is only rough.", "Coordinates of k are in the reciprocal axes of the conventional cell."], "structure": {"cell": {"a": 6.8, "b": 9.729, "c": 11.408, "alpha": 66.68, "beta": 89.29, "gamma": 87.15}, "sites": [["C", "2i", -0.0104, 0.0478, 0.2992], ["C", "2i", 0.017, 0.2882, 0.4577], ["C", "2i", 0.0284, 0.1039, 0.6714], ["C", "2i", 0.0191, 0.4776, 0.2349], ["C", "2i", 0.0562, 0.8308, 0.2502], ["C", "2i", 0.0941, 0.1345, 0.1919], ["C", "2i", 0.1145, 0.551, 0.1208], ["C", "2i", 0.1231, 0.379, 0.3425], ["C", "2i", 0.1593, 0.9163, 0.142], ["C", "2i", 0.1783, 0.0669, 0.1155], ["C", "2i", 0.3174, 0.5234, 0.114], ["C", "2i", 0.3279, 0.3528, 0.336], ["C", "2i", 0.3444, 0.2143, 0.567], ["C", "2i", 0.373, 0.3393, 0.6138], ["C", "2i", 0.4236, 0.426, 0.2191], ["C", "2i", 0.4492, 0.0692, 0.6553], ["H", "2i", 0.0444, 0.7121, 0.2744], ["H", "2i", 0.0333, 0.6278, 0.0379], ["H", "2i", 0.0762, 0.9022, 0.639], ["H", "2i", 0.1383, 0.5057, 0.7567], ["H", "2i", 0.1127, 0.2519, 0.17], ["H", "2i", 0.2256, 0.8655, 0.081], ["H", "2i", 0.3041, 0.4457, 0.5489], ["H", "2i", 0.3085, 0.3101, 0.7081], ["H", "2i", 0.4047, 0.0387, 0.7542], ["H", "2i", 0.3931, 0.5799, 0.0248], ["H", "2i", 0.4224, 0.978, 0.6257], ["H", "2i", 0.3932, 0.9133, 0.351], ["H", "2i", 0.4195, 0.5962, 0.7869], ["H", "2i", 0.4248, 0.7446, 0.5613], ["H", "2i", 0.5303, 0.3529, 0.6211], ["O", "2i", 0.1652, 0.7111, 0.5385], ["N", "2i", 0.1298, 0.1938, 0.5583], ["N", "2i", 0.4258, 0.2518, 0.4399], ["Br", "2i", 0.3329, 0.1836, 0.9745]], "relaxed_in": "r²SCAN+rVV10", "starting_structure": "a measured one from the Crystallography Open Database"}, "values": {"band_gap_eV": 3.62, "gap_type": "indirect", "valence_top_at": "zone-boundary point k = (0.5, 0.5, 0)", "conduction_bottom_at": "zone-boundary point k = (0, 0.5, 0)", "least_direct_gap_eV": 3.66, "least_direct_gap_at": "near k = (0.19, 0.54, 0.24)", "band_gap_with_spin_orbit_eV": 3.62}, "ground_state": {"method": "r²SCAN+rVV10", "program": "dft", "energy_above_hull_meV_per_atom": 202, "band_gap_eV": 2.85, "magnetic_order": "none"}, "notes_on_the_results": {"notes": ["Spin–orbit coupling doesn't change the gap in r²SCAN on this structure, and so is taken not to change HSE06's."]}, "run_times": {"this_property": ["HSE06 single point with band energies (70 atoms, 18 k-points, bands at 9 k-points): 88 s on 32 vCPUs (Intel Xeon).", "r²SCAN single point, 2 runs (70 atoms): 11 s (18 k-points) and 29 s (60 k-points) on 16 vCPUs (Intel Xeon).", "r²SCAN single point with band energies, 3 runs (70 atoms, 18 k-points): from 32 s (bands at 30 k-points) to 34 s (bands at 67 k-points) on 16 vCPUs (Intel Xeon), summing to 99 s.", "r²SCAN+SOC single point with band energies (70 atoms, 18 k-points, with a search for the band edges over many further k-points): 56 s on 16 vCPUs (Intel Xeon).", "Together these used 99 vCPU-minutes.", "Of these, the runs added for a study of the band edges with spin–orbit coupling (methods run: r²SCAN, r²SCAN+SOC) used 52 vCPU-minutes.", "A calculation may also rest on runs that weren't added for it."]}}